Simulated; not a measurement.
{"formula": "Ga7AlSb8", "space_group": "F-43m", "property": "point defect", "of": {"defect": "Mg on Al's site"}, "method": {"name": "r²SCAN+rVV10 supercell at one k-point, searched from several starting structures in PBEsol, corrected for its size, and set against HSE06's band edges, with the energies of the states that are stable or nearly so from a larger supercell of 128 atoms", "program": "VASP 6.6.1, with our DFT code for the band edges and the permittivity, and pydefect 0.10.1 for the correction", "known_error": "Twenty-four acceptors' levels were 0.26 eV from measured ones on average, and mostly too deep; formation energies were 0.5 eV off for Schottky and Frenkel pairs, nearly all in halides, and a like calculation of neutral oxygen vacancies was 0.8 eV off; those tests had no larger supercell, with which 21 acceptors' error fell from 0.22 to 0.16 eV."}, "notes": ["Charges from +1 to −1 were calculated, in a supercell of 64 atoms whose images lie 12.2 Å apart. There, at one mean-value k-point, away from Γ, VASP relaxed eight defect structures with PBEsol, and then, with r²SCAN+rVV10, the best at each charge that the defect held. A relaxation stops, often at its first step in the second functional, once it is predicted to gain under 4 meV more in the first or 8 meV in the second, and that gain is counted. One that runs out of steps may have up to 50 meV left. The size correction (after Kumagai and Oba) uses a static permittivity of 15.6.", "Only the nearest neighbours are listed, so longer bonds may be left out.", "The remaining notes are on the crystal's structure and ground state.", "Without spin–orbit coupling, a narrow gap in r²SCAN+rVV10 of a compound of Sb, Te, Hg or Tl can be too wide as well as too narrow.", "With spin–orbit coupling a gap in r²SCAN+rVV10 is usually too narrow, so it needn't be nearer the real one than the gap without."], "structure": {"cell": {"a": 12.222}, "sites": [["Ga", "4a", 0, 0, 0], ["Ga", "24g", 0.0002, 0.25, 0.25], ["Al", "4b", 0.5, 0.5, 0.5], ["Sb", "16e", 0.3746, 0.3746, 0.3746], ["Sb", "16e", 0.875, 0.875, 0.875]], "relaxed_in": "r²SCAN+rVV10", "starting_structure": "an ordered model of a disordered alloy, made by putting other elements into a structure from the Materials Project or the Crystallography Open Database and relaxing it with the learned potential PET-OMat"}, "values": {"host_band_gap_eV": 0.93, "stable_charges": [0, -1], "transition_levels": [{"charges": "0/-1", "above_valence_band_eV": 0.02, "below_conduction_band_eV": 0.91, "kind": "shallow acceptor"}], "formation_energy_with_fermi_level_at_valence_band_top_eV": {"0": 0.81, "-1": 0.83}, "formation_energy_with_fermi_level_in_mid_gap_eV": 0.37, "growth_for_these_energies": {"favours_the_defect": "most", "chemical_potentials_from_elements_at_0_K_eV": {"Mg": -0.82, "Al": -0.47}, "in_equilibrium_with": ["elemental Sb", "solid AlSb from the Materials Project", "solid Mg₃Sb₂ from the Materials Project"]}}, "ground_state": {"method": "r²SCAN+rVV10", "program": "our DFT code", "energy_above_hull_meV_per_atom": 1, "magnetic_order": "none"}, "notes_on_the_results": {"notes": ["Aligned by the mean electrostatic potential, HSE06's valence-band top lies 0.15 eV below r²SCAN+rVV10's, and its conduction-band bottom 0.22 eV above r²SCAN+rVV10's, whose gap is 0.56 eV with the supercell's settings. These values leave out spin–orbit coupling, which narrows the ground state's gap by 0.21 eV. Unless it is said below, a deep level stays put while those edges move, so its depth changes by that edge's shift.", "With r²SCAN+rVV10, VASP also relaxed the states that are stable or nearly so in a larger supercell, of 128 atoms whose images lie 17.3 Å apart, and corrected them likewise. That changed their energies by +0.03 eV at −1. The results include those changes, while the structures and any other state's energy are the first cell's. Counting from the valence-band top, the first cell alone gave (0/−1) shallow, about 0.019 eV from the valence-band top by a hydrogen-like model.", "The level (0/−1) is shallow: no deeper state of its hole was found by a search that began in PBEsol, and a hydrogen-like model with a calculated band mass of 0.34 free-electron masses binds it by roughly 0.019 eV.", "At a charge of −1, it has 4 Sb at 2.71 Å, where Al had 4 Sb at 2.65 Å.", "These energies put the crystal 1 meV per atom above its competing phases of other formulas, which is within the functional's error, so it is taken as level with them, which narrows the chemical potentials' range or fixes them.", "With the Fermi level less than 0.10 eV below the conduction-band bottom its energy is below zero, so it would form until it had pushed the Fermi level back."]}, "run_times": {"this_property": ["Our DFT code, r²SCAN single point, 2 runs (16 atoms): 11 s (3×3×3 k-mesh) and 19 s (5×5×5 k-mesh) on 4 vCPUs (AMD EPYC).", "Our DFT code, r²SCAN single point with band energies (16 atoms, 4×4×4 k-mesh, bands at 32 k-points): 13 s on 16 vCPUs (AMD EPYC).", "Our DFT code, r²SCAN single point with band energies, 3 runs (16 atoms, 4×4×4 k-mesh): from 15 s (bands at 4 k-points) to 25 s (bands at 11 k-points) on 4 vCPUs (AMD EPYC), summing to 61 s.", "Our DFT code, HSE06 single point with band energies (16 atoms, 4×4×4 k-mesh, bands at 1 k-point): 1.8 min on 16 vCPUs (AMD EPYC).", "Our DFT code, r²SCAN DFPT Γ-point phonons, permittivity and Born charges with their ground state (16 atoms, 5×5×5 k-mesh, further k-points of its own for the field's response): 2.7 min on 16 vCPUs (AMD EPYC).", "pydefect, finite-size charge corrections, 8 runs: 2 to 3 s each on 4 vCPUs (Intel Xeon), summing to 22 s.", "Its runs, timed or not, include those on the perfect crystal, and any on an element, but not those behind its hull of competing phases."]}}